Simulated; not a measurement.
{"material": "amorphous SiO₂/largely crystalline HfO₂ with an oxide layer of 50% Mo and 50% Yb", "family": "dipole layers between amorphous silica and largely crystalline hafnia", "design": {"dopant": "Yb", "codopant": "Mo", "share": 50}, "added_cations_1e14_per_cm2": {"Mo": 3.63, "Yb": 3.63}, "method": "Learned potentials made this structure. NEP89 quenched the two films, and PET-MAD relaxed them, and then, with every mass set to 25 u, melted the middle of the stack at 5000 K, held it at 3200 K for 4.5 ps, cooled it to 1400 K in 9 ps and then to 100 K, and relaxed it. r²SCAN in VASP at 420 eV (PAW, Γ point, dipole correction) then relaxed it for up to 12 steps, towards 0.12 eV/Å. Atoms tagged 0 stayed where the potentials put them, and those tagged 2 moved as one body. A threshold shift is the vacuum step of a blank, which is the same stack with a layer of HfO₂, less this stack's. The learned potential is poor for open 4f shells, so it melted Lu in place of Yb, and only the DFT relaxation tells the two apart. There Yb is trivalent, with its 4f electrons held in the core, so their levels are left out of the gap. Our DFT code has no PAW file of Eu, Gd or Yb with 4f in the core, so VASP calculated these cells. The undoped ones are our DFT code's.", "check_against_measurements": "This method missed its check: for six elements, differences between mean shifts were 0.32 V off, where 0.25 was allowed and predicting no change gives 0.44. That supports a large change's direction, and not its size. The other quantities are unchecked. No measured shift was compared for Mo. No measured shift was compared for Yb.", "limits": "There is no silicon channel, gate metal or fixed charge, and the layer was put at the interface by hand. The potentials have no explicit long-range electrostatics. PET-MAD's energies favour large dipoles more than r²SCAN's do, so it probably exaggerates differences between layers. The slab's free faces can set its gap. The melt's height is fixed by an assumed volume for each oxide, which the added thickness mostly repeats.", "note": "This is one small glass. Its step scatters from glass to glass by 0.6 to 1.2 V, depending on the layer, so only the mean of many is a prediction. A state's shares are of its weight inside VASP's PAW spheres, and another division would give other shares.", "zero_of_the_shifts": "The blank only adds HfO₂ to HfO₂, which should shift nothing, yet its vacuum step lies 0.26 ± 0.05 V from that of the stack with no layer, for an unknown cause. So the zero of these shifts is unsure by about that much, and those from the blank were mostly more negative than the measured ones. This layer's mean shift is negative from the blank and positive from the stack with no layer, so the calculation doesn't show which way it moves a threshold.", "threshold_shift_of_all_cells_V": {"mean": -0.118, "standard_error": 0.078, "cells": 128, "mean_from_the_stack_with_no_layer": 0.147}, "r2SCAN": {"vacuum_step_hafnia_less_silica_eV": -1.115, "slab_gap_eV": 2.458, "highest_filled_state_shares": {"Si": 0.0, "O": 0.95, "Hf": 0.05, "Yb": 0.0, "Mo": 0.0}, "lowest_empty_state_shares": {"Si": 0.0, "O": 0.21, "Hf": 0.03, "Yb": 0.05, "Mo": 0.72}, "threshold_shift_V": -0.907, "largest_force_left_eV_per_angstrom": 0.246, "dopants": {"Mo": {"effective_coordination_number": 4.0, "oxygen_bond_angstrom": 1.786, "share_of_its_oxygens_on_Si": 0.06, "share_of_its_oxygens_on_Hf": 0.31}, "Yb": {"effective_coordination_number": 5.21, "oxygen_bond_angstrom": 2.199, "share_of_its_oxygens_on_Si": 0.06, "share_of_its_oxygens_on_Hf": 0.53}}, "Si_O_Si_bridges": 47, "oxygens_on_one_Si": 2, "O_O_bonds": 0}, "structure_from_the_learned_potentials": {"cell_angstrom": [10.5, 10.5, 30.0], "elements": "Si O Si O Si O Si Si O O O Si O Si O O O Si O O O O Si O Si O O O O Si O O O O O O Si Si Si Si Si O O O O O Si O O O O O O O O O Si O O O Si Si O O O Si O Si O O Si Si O O Hf Hf O O Hf O Hf O O O O Hf Hf O Hf O Hf O O Hf O O O O O Hf O Hf O O O O Hf O O O O Hf O O Hf O O Hf Hf O O Hf O Hf Hf O Hf O O O Hf O O O Hf O O O O O O Hf Hf O O O Yb O O O O Mo O O O O Mo O O Yb Mo O O O Mo O Yb O O Yb", "tags": "01010000111111011111110110011001001011101000011110000010000101001101001012122112212112211222111221112121111122121111221112221212122122122212122211111111111111111111111111", "positions_angstrom": [[3.743, 9.258, 7.274], [4.891, 3.536, 11.174], [0.996, 9.025, 6.432], [3.605, 1.457, 10.56], [5.669, 6.847, 7.44], [3.729, 0.395, 7.487], [1.188, 6.043, 6.113], [9.689, 3.949, 5.882], [8.425, 9.19, 12.776], [2.011, 8.012, 12.769], [8.676, 4.032, 12.487], [8.72, 1.218, 9.332], [1.339, 7.692, 10.269], [1.5, 4.077, 10.748], [6.398, 7.084, 8.865], [7.797, 6.565, 13.065], [2.45, 4.832, 16.582], [7.461, 5.134, 12.371], [0.2, 4.486, 9.887], [8.881, 10.482, 10.394], [6.158, 4.497, 13.08], [1.351, 2.505, 11.331], [3.985, 4.706, 6.234], [9.209, 1.334, 12.642], [2.181, 1.038, 11.165], [5.349, 4.508, 5.308], [6.988, 3.467, 7.142], [8.805, 2.523, 10.299], [2.43, 0.315, 12.617], [10.188, 5.199, 8.547], [9.614, 4.097, 7.509], [0.245, 9.794, 12.155], [8.946, 6.193, 8.832], [3.477, 3.138, 6.473], [1.667, 5.419, 11.729], [4.702, 2.614, 8.554], [5.625, 3.056, 12.533], [8.628, 7.678, 12.213], [4.034, 2.902, 9.98], [4.295, 1.884, 7.17], [8.437, 2.545, 11.883], [2.595, 9.152, 6.125], [4.532, 5.652, 7.485], [8.241, 4.316, 5.176], [0.747, 9.041, 8.043], [2.791, 3.934, 9.774], [1.201, 7.011, 11.742], [8.107, 7.781, 10.695], [10.151, 7.102, 12.266], [8.18, 1.117, 6.138], [0.695, 7.567, 5.766], [9.844, 1.242, 8.147], [0.072, 10.287, 5.944], [0.232, 5.026, 5.295], [1.672, 10.402, 10.09], [2.716, 5.594, 5.709], [6.854, 4.629, 5.991], [5.634, 1.477, 6.358], [7.288, 1.22, 8.549], [6.877, 2.144, 12.067], [9.772, 1.103, 6.496], [9.263, 10.359, 11.982], [5.046, 8.304, 6.937], [3.22, 8.6, 8.667], [7.238, 5.372, 10.764], [7.655, 6.567, 9.735], [6.85, 6.189, 6.5], [1.747, 8.955, 9.322], [0.929, 5.877, 7.724], [10.278, 2.436, 5.698], [1.514, 9.56, 13.146], [7.044, 1.832, 7.053], [8.673, 8.17, 16.191], [3.027, 3.095, 22.811], [5.414, 1.395, 19.515], [1.778, 6.587, 24.398], [5.881, 4.842, 24.821], [1.659, 4.802, 20.969], [2.781, 10.098, 20.657], [0.632, 4.838, 24.824], [1.779, 3.09, 24.397], [4.151, 1.305, 21.17], [8.276, 3.089, 22.812], [6.882, 1.323, 21.03], [1.363, 3.049, 19.133], [9.69, 8.337, 23.293], [7.028, 3.09, 24.398], [9.403, 3.011, 19.326], [2.774, 3.082, 20.702], [0.634, 8.338, 24.818], [4.441, 8.342, 23.293], [5.556, 10.091, 23.008], [6.842, 8.468, 20.815], [5.48, 4.698, 19.477], [3.755, 0.087, 15.645], [0.634, 1.34, 24.82], [8.275, 6.593, 22.811], [9.439, 1.277, 21.178], [10.129, 4.833, 17.433], [5.459, 8.606, 19.222], [3.075, 4.843, 24.77], [7.888, 6.694, 20.715], [0.304, 6.586, 23.008], [8.322, 1.67, 17.174], [3.658, 8.035, 18.096], [4.122, 8.269, 20.963], [8.044, 10.129, 20.7], [9.367, 10.133, 19.094], [0.306, 3.09, 23.007], [3.025, 10.089, 22.81], [1.138, 6.508, 19.203], [9.691, 4.838, 23.294], [4.211, 4.896, 21.151], [8.948, 6.898, 18.988], [0.184, 1.364, 19.556], [4.988, 6.236, 16.338], [8.326, 1.343, 24.769], [1.777, 10.088, 24.395], [0.106, 8.334, 19.323], [1.489, 10.324, 18.954], [1.611, 8.395, 20.743], [9.691, 1.34, 23.294], [5.883, 1.34, 24.823], [7.027, 6.591, 24.396], [8.026, 3.067, 20.757], [3.076, 8.34, 24.768], [2.719, 6.557, 20.619], [3.075, 1.342, 24.763], [9.381, 8.345, 21.128], [8.322, 4.841, 24.766], [4.441, 4.841, 23.294], [9.419, 4.942, 21.097], [8.326, 8.34, 24.77], [8.275, 10.091, 22.812], [0.171, 4.712, 19.51], [5.555, 3.09, 23.009], [3.026, 6.59, 22.811], [5.884, 8.343, 24.82], [6.922, 4.837, 20.918], [0.302, 10.089, 23.008], [6.833, 4.634, 17.471], [4.443, 1.34, 23.292], [7.029, 10.09, 24.399], [5.554, 6.592, 23.006], [2.469, 7.448, 15.959], [6.251, 6.613, 19.237], [0.127, 7.884, 15.496], [6.59, 0.154, 15.252], [6.976, 3.057, 15.242], [0.252, 5.752, 14.885], [4.114, 10.279, 19.076], [5.035, 0.44, 14.456], [1.112, 9.583, 14.697], [1.617, 1.326, 20.994], [6.715, 10.302, 19.036], [4.17, 3.051, 19.272], [3.466, 6.433, 17.056], [4.966, 9.76, 13.266], [5.544, 1.788, 17.295], [7.489, 6.711, 17.29], [0.712, 4.507, 16.05], [4.803, 2.152, 13.608], [0.526, 2.932, 15.462], [0.625, 8.54, 17.386], [6.968, 2.816, 16.918], [6.68, 2.992, 19.232], [7.744, 9.972, 16.985], [3.683, 5.721, 18.844], [6.32, 8.446, 17.405], [2.509, 9.562, 17.109]]}, "structure_after_r2SCAN": {"cell_angstrom": [10.5, 10.5, 30.0], "elements": "Si O Si O Si O Si Si O O O Si O Si O O O Si O O O O Si O Si O O O O Si O O O O O O Si Si Si Si Si O O O O O Si O O O O O O O O O Si O O O Si Si O O O Si O Si O O Si Si O O Hf Hf O O Hf O Hf O O O O Hf Hf O Hf O Hf O O Hf O O O O O Hf O Hf O O O O Hf O O O O Hf O O Hf O O Hf Hf O O Hf O Hf Hf O Hf O O O Hf O O O Hf O O O O O O Hf Hf O O O Yb O O O O Mo O O O O Mo O O Yb Mo O O O Mo O Yb O O Yb", "tags": "01010000111111011111110110011001001011101000011110000010000101001101001012122112212112211222111221112121111122121111221112221212122122122212122211111111111111111111111111", "positions_angstrom": [[3.743, 9.258, 7.274], [4.824, 3.572, 11.185], [0.996, 9.025, 6.432], [3.603, 1.463, 10.503], [5.669, 6.847, 7.44], [3.729, 0.395, 7.487], [1.188, 6.043, 6.113], [9.689, 3.949, 5.882], [8.429, 9.232, 12.744], [2.025, 8.023, 12.755], [8.677, 4.086, 12.439], [8.727, 1.226, 9.332], [1.311, 7.704, 10.267], [1.499, 4.084, 10.739], [6.398, 7.084, 8.865], [7.797, 6.595, 13.046], [2.919, 4.679, 16.234], [7.448, 5.172, 12.348], [0.195, 4.496, 9.891], [8.947, 10.505, 10.402], [6.145, 4.546, 13.059], [1.368, 2.511, 11.33], [3.985, 4.706, 6.234], [9.177, 1.386, 12.641], [2.2, 1.049, 11.141], [5.349, 4.508, 5.308], [6.988, 3.467, 7.142], [8.835, 2.544, 10.274], [2.528, 0.32, 12.571], [10.188, 5.199, 8.547], [9.614, 4.097, 7.509], [0.271, 9.878, 12.279], [8.946, 6.193, 8.832], [3.477, 3.138, 6.473], [1.671, 5.437, 11.703], [4.702, 2.614, 8.554], [5.626, 3.102, 12.51], [8.635, 7.715, 12.219], [4.019, 2.924, 9.966], [4.295, 1.884, 7.17], [8.438, 2.594, 11.851], [2.595, 9.152, 6.125], [4.532, 5.652, 7.485], [8.241, 4.316, 5.176], [0.747, 9.041, 8.043], [2.766, 3.936, 9.737], [1.206, 7.019, 11.736], [8.164, 7.784, 10.683], [10.177, 7.162, 12.334], [8.18, 1.117, 6.138], [0.695, 7.567, 5.766], [9.844, 1.242, 8.147], [0.072, 10.287, 5.944], [0.232, 5.026, 5.295], [1.655, 10.395, 10.101], [2.716, 5.594, 5.709], [6.854, 4.629, 5.991], [5.634, 1.477, 6.358], [7.288, 1.22, 8.549], [6.867, 2.218, 11.96], [9.772, 1.103, 6.496], [9.288, 10.407, 12.002], [5.046, 8.304, 6.937], [3.22, 8.6, 8.667], [7.21, 5.4, 10.747], [7.663, 6.585, 9.729], [6.85, 6.189, 6.5], [1.743, 8.958, 9.323], [0.929, 5.877, 7.724], [10.278, 2.436, 5.698], [1.618, 9.6, 13.134], [7.044, 1.832, 7.053], [8.976, 8.007, 15.801], [3.31, 2.993, 22.399], [5.721, 1.306, 19.14], [2.061, 6.485, 23.986], [6.164, 4.74, 24.41], [1.974, 4.667, 20.592], [3.071, 9.999, 20.258], [0.914, 4.736, 24.412], [2.061, 2.987, 23.986], [4.44, 1.232, 20.776], [8.559, 2.987, 22.4], [7.175, 1.23, 20.644], [1.68, 2.917, 18.762], [9.973, 8.235, 22.882], [7.311, 2.988, 23.986], [9.72, 2.906, 18.965], [3.08, 2.958, 20.308], [0.916, 8.236, 24.406], [4.723, 8.239, 22.881], [5.838, 9.989, 22.596], [7.139, 8.375, 20.406], [5.772, 4.606, 19.113], [4.085, -0.148, 15.346], [0.916, 1.238, 24.409], [8.558, 6.49, 22.399], [9.728, 1.159, 20.773], [10.587, 4.678, 17.086], [5.762, 8.526, 18.841], [3.357, 4.741, 24.358], [8.164, 6.588, 20.318], [0.587, 6.484, 22.596], [8.648, 1.554, 16.833], [3.985, 7.984, 17.662], [4.407, 8.139, 20.56], [8.341, 10.039, 20.304], [9.673, 9.993, 18.702], [0.589, 2.988, 22.595], [3.307, 9.987, 22.398], [1.421, 6.374, 18.898], [9.974, 4.736, 22.883], [4.509, 4.792, 20.756], [9.227, 6.772, 18.601], [0.496, 1.247, 19.17], [5.397, 6.224, 15.975], [8.608, 1.241, 24.357], [2.06, 9.986, 23.983], [0.361, 8.16, 18.97], [1.812, 10.27, 18.526], [1.903, 8.316, 20.324], [9.974, 1.238, 22.882], [6.165, 1.238, 24.411], [7.309, 6.488, 23.985], [8.321, 2.971, 20.361], [3.358, 8.238, 24.356], [3.008, 6.453, 20.25], [3.358, 1.239, 24.351], [9.654, 8.228, 20.741], [8.605, 4.739, 24.354], [4.723, 4.739, 22.882], [9.701, 4.841, 20.708], [8.609, 8.238, 24.358], [8.558, 9.989, 22.4], [0.497, 4.573, 19.163], [5.837, 2.988, 22.597], [3.308, 6.488, 22.399], [6.166, 8.24, 24.408], [7.214, 4.738, 20.532], [0.585, 9.987, 22.596], [7.158, 4.508, 17.064], [4.726, 1.238, 22.88], [7.312, 9.988, 23.987], [5.837, 6.49, 22.594], [2.748, 7.273, 15.575], [6.545, 6.508, 18.846], [0.425, 7.644, 15.17], [6.927, 0.051, 14.944], [7.335, 2.89, 14.848], [0.703, 5.533, 14.539], [4.46, 10.177, 18.767], [5.34, 0.395, 14.228], [1.365, 9.563, 14.715], [1.906, 1.205, 20.611], [7.03, 10.231, 18.659], [4.481, 2.965, 18.888], [3.84, 6.369, 16.675], [5.28, 9.884, 12.879], [5.853, 1.693, 16.91], [7.711, 6.601, 16.867], [1.191, 4.313, 15.728], [4.883, 2.162, 13.597], [1.038, 2.716, 15.165], [0.893, 8.299, 17.07], [7.295, 2.698, 16.539], [6.985, 2.908, 18.849], [8.109, 9.861, 16.664], [3.995, 5.672, 18.473], [6.661, 8.385, 17.064], [2.681, 9.432, 16.704]]}, "run_times": ["melt and quench of 2 cells with the learned potential PET-MAD, 64 runs (170 atoms): 2,215 to 4,688 s each on 4 vCPUs (AMD EPYC, Intel Xeon).", "r²SCAN relaxation in VASP, 128 runs (170 atoms): 1,305 to 7,396 s each on 16 vCPUs (AMD EPYC, Intel Xeon).", "HSE06 single point in VASP, 4 runs (170 atoms): 1,923 to 3,424 s each on 16 vCPUs (AMD EPYC, Intel Xeon)."]}